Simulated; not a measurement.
{"material": "amorphous SiO₂/largely crystalline HfO₂ with an oxide layer of 50% Ge and 50% Li, at 3.6×10¹⁴ cations/cm²", "family": "thinner and thicker dipole layers between amorphous silica and largely crystalline hafnia", "design": {"dopant": "Li", "codopant": "Ge", "share": 50, "cations": 4}, "added_cations_1e14_per_cm2": {"Ge": 1.81, "Li": 1.81}, "method": "Learned potentials made this structure. NEP89 quenched the two films, and PET-MAD relaxed them, and then, with every mass set to 25 u, melted the middle of the stack at 5000 K, held it at 3200 K for 4.5 ps, cooled it to 1400 K in 9 ps and then to 100 K, and relaxed it. r²SCAN at 500 eV (PAW, Γ point, dipole correction) then relaxed it for up to 12 steps, towards 0.12 eV/Å. Atoms tagged 0 stayed where the potentials put them, and those tagged 2 moved as one body. The undoped stacks' and crystalline oxides' values were calculated beforehand in the DFT code, with the same PAW files. A threshold shift is the vacuum step of a blank, which is the same stack with a layer of HfO₂, less this stack's. The blank's layer has as many cations as this one. What HSE06 adds to the blank is taken from a blank with eight. No cell was tested for whether bonds still join the silica to the hafnia.", "check_against_measurements": "At this dose the method failed its check. With La, Al and Y, mean shifts from the blank were 0.165 V off, where predicting no shift gives 0.166, though the three came out in the measured order. From the stack with no layer, which wasn't the check's zero, they were 0.05 V off. The measured values were interpolated or scaled from other doses, and the other elements and quantities are unchecked at this one. No measured shift was compared for Ge. No measured shift was compared for Li.", "limits": "There is no silicon channel, gate metal or fixed charge, and the layer was put at the interface by hand. The potentials have no explicit long-range electrostatics. PET-MAD's energies favour large dipoles more than r²SCAN's do, so it probably exaggerates differences between layers. The slab's free faces can set its gap. The melt's height is fixed by an assumed volume for each oxide, which the added thickness mostly repeats.", "note": "This is one small glass. Its step scatters from glass to glass by 0.6 to 1.2 V, depending on the layer, so only the mean of many is a prediction. A state's shares are as the DFT code divides it among the atoms, and another division would give other shares.", "zero_of_the_shifts": "The blank only adds HfO₂ to HfO₂, which should shift nothing, yet its vacuum step lies 0.21 ± 0.05 V from that of the stack with no layer, for an unknown cause. So the zero of these shifts is unsure by about that much, and those from the blank were mostly more negative than the measured ones.", "threshold_shift_of_all_cells_V": {"mean": -0.476, "standard_error": 0.076, "cells": 126, "mean_from_the_stack_with_no_layer": -0.257}, "r2SCAN": {"vacuum_step_hafnia_less_silica_eV": 0.403, "slab_gap_eV": 3.855, "highest_filled_state_shares": {"O": 0.96, "Si": 0.0, "Hf": 0.04, "Ge": 0.0, "Li": 0.0}, "lowest_empty_state_shares": {"O": 0.6, "Si": 0.06, "Hf": 0.2, "Ge": 0.12, "Li": 0.01}, "threshold_shift_V": -2.109, "largest_force_left_eV_per_angstrom": 0.048, "dopants": {"Ge": {"effective_coordination_number": 4.43, "oxygen_bond_angstrom": 1.806, "share_of_its_oxygens_on_Si": 0.0, "share_of_its_oxygens_on_Hf": 1.0}, "Li": {"effective_coordination_number": 2.98, "oxygen_bond_angstrom": 2.038, "share_of_its_oxygens_on_Si": 0.57, "share_of_its_oxygens_on_Hf": 0.43}}, "Si_O_Si_bridges": 44, "oxygens_on_one_Si": 8, "O_O_bonds": 0}, "structure_from_the_learned_potentials": {"cell_angstrom": [10.5, 10.5, 27.0], "elements": "O O O O O Si Si O Si Si Si Si O O O O O O Si O O O Si O Si Si O Si Si O O O O O O Si O O O O Si O O O O Si Si Si O O O Si Si Si O O O O O O O Si O O O Si O O Si Si O O Hf Hf O Hf Hf O Hf O O O O O Hf O O O O Hf O O Hf Hf Hf Hf Hf O Hf O O Hf Hf O O O O O O O O Hf O O Hf O Hf O O O O O Hf O O Hf O O O O O Hf O O O O Hf O Hf O O O Hf O Ge Ge Li O O O O Li O", "tags": "111000101010110100111100010011000101110011101011010100111101110001110000212121122211121111122121111122212111222222222221211111122122211121121222111111111", "positions_angstrom": [[7.509, 0.565, 9.911], [1.232, 7.964, 9.421], [7.998, 8.104, 12.238], [3.056, 2.138, 5.14], [9.836, 2.84, 7.433], [6.588, 8.017, 8.39], [9.376, 8.32, 11.435], [6.633, 6.939, 7.185], [2.792, 8.227, 9.174], [5.746, 5.693, 6.697], [5.598, 3.342, 11.126], [9.728, 3.36, 5.878], [9.435, 9.427, 10.239], [4.466, 0.717, 14.568], [7.892, 8.933, 8.235], [0.574, 1.892, 9.492], [4.562, 0.267, 6.307], [6.863, 2.815, 7.373], [6.37, 6.289, 11.204], [2.159, 2.785, 11.146], [7.012, 2.629, 11.479], [6.555, 7.207, 9.835], [1.737, 2.535, 5.974], [1.404, 1.349, 7.05], [3.181, 6.99, 6.553], [0.615, 6.498, 9.766], [0.522, 5.616, 8.382], [4.098, 9.515, 7.174], [10.01, 0.164, 12.863], [3.988, 9.278, 12.876], [2.936, 9.624, 8.326], [5.341, 8.984, 8.063], [10.031, 4.957, 6.004], [10.34, 9.047, 12.578], [1.696, 6.51, 6.152], [0.561, 2.318, 11.087], [3.656, 8.201, 10.514], [2.587, 7.144, 12.7], [3.284, 7.019, 8.188], [5.412, 4.876, 8.059], [5.15, 10.243, 13.445], [10.021, 3.387, 11.656], [5.544, 4.916, 10.824], [1.871, 3.975, 6.742], [4.508, 2.869, 12.205], [6.883, 3.196, 5.778], [1.747, 5.777, 12.382], [2.944, 3.082, 12.573], [3.531, 8.483, 6.051], [2.75, 4.636, 12.938], [0.426, 2.668, 5.018], [3.894, 7.889, 12.088], [5.512, 3.273, 8.173], [0.095, 1.511, 8.005], [9.817, 6.914, 10.67], [7.608, 5.578, 11.989], [1.612, 5.676, 10.747], [0.516, 0.918, 11.856], [6.562, 4.777, 5.648], [5.886, 0.38, 12.124], [8.489, 0.557, 12.395], [8.571, 10.119, 9.083], [9.449, 0.382, 7.908], [4.343, 6.039, 5.973], [8.344, 2.953, 5.17], [7.25, 0.993, 11.488], [5.151, 2.714, 9.652], [5.329, 7.09, 12.216], [0.892, 5.282, 6.844], [4.426, 1.811, 5.931], [4.299, 2.592, 7.354], [5.72, 2.302, 5.083], [7.524, 1.841, 21.552], [9.627, 0.039, 16.215], [2.271, 0.698, 21.972], [0.692, 8.201, 17.816], [4.023, 1.848, 21.552], [2.326, 6.8, 18.028], [4.176, 3.02, 17.832], [2.268, 5.952, 21.98], [0.52, 3.101, 19.973], [9.271, 8.391, 21.921], [4.273, 6.008, 16.443], [8.276, 3.342, 14.397], [2.275, 5.376, 16.62], [5.776, 0.698, 21.975], [2.287, 4.04, 18.257], [8.734, 6.082, 14.535], [9.039, 8.834, 15.063], [9.428, 5.654, 16.482], [5.547, 4.391, 18.22], [0.518, 5.627, 20.165], [4.019, 7.102, 21.549], [2.673, 1.533, 15.558], [9.271, 9.759, 20.443], [7.548, 8.444, 17.843], [5.548, 0.011, 16.368], [9.444, 4.477, 18.262], [7.641, 7.875, 14.284], [5.709, 9.582, 18.295], [9.268, 5.95, 21.982], [0.52, 1.844, 21.552], [5.772, 9.762, 20.446], [4.223, 9.027, 16.239], [5.77, 5.954, 21.979], [0.728, 9.358, 16.242], [7.396, 4.735, 16.494], [8.998, 2.119, 16.83], [7.523, 0.376, 20.154], [5.77, 3.14, 21.926], [9.272, 3.136, 21.935], [2.27, 9.765, 20.443], [2.268, 8.393, 21.915], [0.52, 8.353, 19.962], [7.521, 7.098, 21.552], [0.52, 0.38, 20.157], [9.27, 4.508, 20.46], [7.53, 3.099, 19.973], [5.767, 8.394, 21.921], [6.142, 2.179, 16.395], [4.021, 8.354, 19.963], [2.336, 9.323, 18.394], [9.026, 4.65, 13.033], [7.536, 10.119, 16.622], [10.194, 0.636, 14.365], [3.99, 8.067, 17.9], [3.946, 1.151, 17.188], [7.526, 8.348, 19.965], [4.02, 5.626, 20.166], [1.036, 1.464, 16.72], [4.024, 0.38, 20.159], [5.771, 4.514, 20.457], [2.273, 3.139, 21.927], [6.246, 9.462, 14.352], [9.424, 9.602, 18.243], [3.241, 3.404, 16.047], [0.519, 7.1, 21.549], [0.503, 4.246, 16.252], [0.21, 2.999, 17.797], [9.27, 0.693, 21.973], [9.204, 7.15, 17.737], [7.523, 5.626, 20.165], [2.268, 4.512, 20.456], [4.023, 3.101, 19.97], [7.635, 2.988, 16.022], [5.966, 5.798, 17.061], [0.348, 8.137, 14.751], [2.343, 2.155, 13.704], [0.324, 5.659, 13.085], [0.733, 6.701, 16.128], [6.899, 7.228, 16.143], [3.021, 2.262, 9.469], [5.876, 7.037, 18.33]]}, "structure_after_r2SCAN": {"cell_angstrom": [10.5, 10.5, 27.0], "elements": "O O O O O Si Si O Si Si Si Si O O O O O O Si O O O Si O Si Si O Si Si O O O O O O Si O O O O Si O O O O Si Si Si O O O Si Si Si O O O O O O O Si O O O Si O O Si Si O O Hf Hf O Hf Hf O Hf O O O O O Hf O O O O Hf O O Hf Hf Hf Hf Hf O Hf O O Hf Hf O O O O O O O O Hf O O Hf O Hf O O O O O Hf O O Hf O O O O O Hf O O O O Hf O Hf O O O Hf O Ge Ge Li O O O O Li O", "tags": "111000101010110100111100010011000101110011101011010100111101110001110000212121122211121111122121111122212111222222222221211111122122211121121222111111111", "positions_angstrom": [[7.605, 0.582, 9.847], [1.285, 7.963, 9.434], [8.135, 8.145, 12.139], [3.056, 2.138, 5.14], [9.836, 2.84, 7.433], [6.588, 8.017, 8.39], [9.516, 8.322, 11.36], [6.633, 6.939, 7.185], [2.838, 8.237, 9.188], [5.746, 5.693, 6.697], [5.735, 3.327, 11.085], [9.728, 3.36, 5.878], [9.553, 9.389, 10.135], [4.815, 0.792, 14.446], [7.892, 8.933, 8.235], [0.694, 1.939, 9.424], [4.562, 0.267, 6.307], [6.863, 2.815, 7.373], [6.469, 6.268, 11.168], [2.33, 2.817, 11.083], [7.173, 2.649, 11.39], [6.602, 7.203, 9.806], [1.737, 2.535, 5.974], [1.404, 1.349, 7.05], [3.181, 6.99, 6.553], [0.72, 6.474, 9.763], [0.522, 5.616, 8.382], [4.098, 9.515, 7.174], [10.206, 0.198, 12.73], [4.225, 9.275, 12.882], [2.936, 9.624, 8.326], [5.341, 8.984, 8.063], [10.031, 4.957, 6.004], [10.506, 9.072, 12.456], [1.696, 6.51, 6.152], [0.735, 2.349, 11.015], [3.738, 8.264, 10.503], [2.731, 7.17, 12.673], [3.284, 7.019, 8.188], [5.412, 4.876, 8.059], [5.428, 10.243, 13.369], [10.176, 3.404, 11.543], [5.663, 4.891, 10.767], [1.871, 3.975, 6.742], [4.696, 2.832, 12.192], [6.883, 3.196, 5.778], [1.967, 5.765, 12.317], [3.133, 3.078, 12.516], [3.531, 8.483, 6.051], [3.01, 4.651, 12.848], [0.426, 2.668, 5.018], [4.042, 7.914, 12.065], [5.512, 3.273, 8.173], [0.095, 1.511, 8.005], [9.94, 6.869, 10.687], [7.736, 5.59, 11.905], [1.805, 5.694, 10.677], [0.723, 0.911, 11.711], [6.562, 4.777, 5.648], [6.062, 0.362, 11.997], [8.686, 0.596, 12.272], [8.615, 10.09, 9.058], [9.449, 0.382, 7.908], [4.343, 6.039, 5.973], [8.344, 2.953, 5.17], [7.414, 1.02, 11.414], [5.214, 2.685, 9.64], [5.424, 7.058, 12.154], [0.892, 5.282, 6.844], [4.426, 1.811, 5.931], [4.299, 2.592, 7.354], [5.72, 2.302, 5.083], [8.061, 1.948, 21.331], [10.087, 0.179, 16.101], [2.808, 0.805, 21.75], [1.22, 8.321, 17.576], [4.56, 1.955, 21.331], [2.823, 6.886, 17.788], [4.699, 3.103, 17.608], [2.805, 6.058, 21.758], [1.057, 3.208, 19.752], [9.808, 8.498, 21.7], [4.784, 6.034, 16.246], [8.546, 3.374, 14.256], [2.776, 5.46, 16.384], [6.312, 0.805, 21.754], [2.797, 4.152, 18.036], [9.05, 6.157, 14.361], [9.482, 8.864, 15.021], [9.94, 5.765, 16.276], [6.063, 4.485, 18.039], [1.055, 5.734, 19.944], [4.555, 7.208, 21.328], [3.065, 1.544, 15.462], [9.808, 9.866, 20.222], [8.06, 8.544, 17.642], [5.999, 0.112, 16.232], [9.964, 4.606, 18.044], [8.046, 7.984, 14.22], [6.209, 9.67, 18.087], [9.805, 6.056, 21.761], [1.057, 1.951, 21.331], [6.309, 9.87, 20.226], [4.718, 9.092, 16.054], [6.307, 6.061, 21.758], [1.245, 9.516, 16.007], [7.9, 4.851, 16.356], [9.448, 2.262, 16.684], [8.06, 0.483, 19.933], [6.307, 3.247, 21.706], [9.809, 3.243, 21.714], [2.807, 9.872, 20.222], [2.804, 8.5, 21.694], [1.057, 8.46, 19.741], [8.058, 7.206, 21.33], [1.057, 0.487, 19.936], [9.807, 4.616, 20.239], [8.067, 3.206, 19.752], [6.304, 8.501, 21.7], [6.534, 2.312, 16.321], [4.558, 8.46, 19.742], [2.862, 9.409, 18.16], [9.214, 4.694, 12.916], [7.997, 10.275, 16.449], [10.419, 0.724, 14.199], [4.496, 8.127, 17.712], [4.372, 1.22, 17.062], [8.062, 8.455, 19.744], [4.557, 5.733, 19.945], [1.404, 1.532, 16.586], [4.561, 0.486, 19.938], [6.308, 4.621, 20.236], [2.81, 3.246, 21.706], [6.622, 9.556, 14.217], [9.946, 9.697, 18.022], [3.678, 3.421, 15.846], [1.056, 7.208, 21.328], [0.999, 4.353, 16.034], [0.733, 3.147, 17.62], [9.806, 0.8, 21.752], [9.706, 7.251, 17.527], [8.06, 5.732, 19.944], [2.805, 4.619, 20.235], [4.56, 3.208, 19.749], [8.053, 3.095, 15.946], [6.46, 5.883, 16.916], [0.822, 8.279, 14.6], [2.537, 2.135, 13.631], [0.562, 5.572, 13.005], [1.227, 6.817, 15.892], [7.312, 7.34, 15.998], [3.078, 2.211, 9.402], [6.39, 7.12, 18.185]]}, "run_times": ["melt and quench of 2 cells with the learned potential PET-MAD, 64 runs (153 atoms): 1,897 to 5,195 s each on 4 vCPUs (AMD EPYC, Intel Xeon).", "r²SCAN relaxation, 127 runs (153 atoms): 91 to 842 s each on 16 vCPUs (AMD EPYC, Intel Xeon).", "HSE06 single point, 4 runs (153 atoms): 380 to 517 s each on 16 vCPUs (AMD EPYC)."]}